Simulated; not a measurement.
{"formula": "Fe(BF4)3", "space_group": "P6_3/m", "property": "altermagnetism and spin splitting", "method": {"name": "r²SCAN+U+rVV10 (U = 2.5 eV on Fe)", "program": "dft", "known_error": "Its classing of a given order agreed with a second analysis for all 137 antiferromagnets in our tests, so it is as sure as the calculated order and structure."}, "notes": ["The remaining notes are on the crystal's structure and ground state.", "In our tests on five chlorides and bromides, the gap in r²SCAN with a U was up to 1.5 eV too narrow. We have tested no fluoride, whose gap may be several eV too narrow.", "r²SCAN+U+rVV10 can choose the wrong magnetic order, or give one to a crystal that really has none."], "caution": "The crystal's structure or ground state is in some doubt; see the notes after the results.", "structure": {"cell": {"a": 9.124, "c": 4.926}, "sites": [["Fe", "2c", "1/3", "2/3", 0.25], ["B", "6h", 0.4032, 0.1061, 0.25], ["F", "6h", 0.2373, 0.0422, 0.25], ["F", "6h", 0.4631, -0.0039, 0.25], ["F", "12i", 0.2209, 0.7431, 0.5147]], "relaxed_in": "r²SCAN+U+rVV10 (U = 2.5 eV on Fe)", "starting_structure": "a calculated one from the Alexandria database"}, "values": {"is_altermagnet": false, "largest_spin_moment_within_a_sphere_μB": 4.17}, "ground_state": {"method": "r²SCAN+U+rVV10", "program": "dft", "energy_above_hull_meV_per_atom": 51, "magnetic_order": "antiferromagnetic"}, "notes_on_the_results": {"notes": ["In the calculated order, spins are opposed in all of the Fe–Fe pairs at 4.93 Å and in half at 5.82 Å. The real crystal's pattern can be another.", "It isn't an altermagnet, since a translation takes one spin's atoms to the other's, which makes the two spins' bands the same at every k-point. None of the orders that were searched is one.", "The remaining notes are on the crystal's structure and ground state.", "The crystal's relaxation moved far from the starting structure."]}}